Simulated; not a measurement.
{"material": "amorphous Be₁O₀.₆₁N₀.₂₆ on InGaSb₂", "family": "amorphous insulators on silicon, germanium and other cubic channels", "design": {"channel": "InGaSb2", "host": "Be", "guest": null, "share": 0.3, "nitrogen": 0.3}, "what": "one periodic stack of amorphous Be₁O₀.₆₁N₀.₂₆ and InGaSb₂(001), with two interfaces", "formula": "Be129Ga24In24N36O87Sb40", "method": "A stack is periodic, with two abrupt interfaces on InGaSb₂(001), and has no native oxide, interlayer, hydrogen or fixed charge. Both of the channel's faces end in Ga and In. The insulator has just enough extra anions to take the electrons of the faces' cut bonds. The channel is an unstrained, ordered cell of eight atoms, and not a random alloy. The insulator was melted and quenched between the faces by the learned potential PET-MAD, with every mass set to 25 u, under restraints that keep the channel whole, its back bonds free of anions, the anions apart and the film unpolarised. Then r²SCAN relaxed it for up to about eight steps at one k-point, with the channel's inner planes held, and lined up the two sides by the potentials at their atoms. The insulator's edges are medians over 6 cells of the glass alone, which PET-MAD quenched and r²SCAN relaxed. They are from PBE0 with 1/ε∞ of exact exchange, in one snapshot of PET-MAD's zero-point and 300 K vibrations. The channel's edges are HSE06's at r²SCAN's lattice, with the valence edge raised as spin–orbit coupling raises r²SCAN's. The code is our DFT code, but for the channel's lattice and spin–orbit shift and the glass's ε∞, which are VASP's.", "check_against_measurements": {"summary": "This method failed its check, against internal photoemission from one group on 12 channels and photoemission from seven groups on silicon. Between channels, a change in the insulator's conduction edge over the channel's valence edge was 0.68 eV off (root mean square), where 0.5 was allowed and predicting no change gives 0.70. A change of insulator was 0.69 eV off for electrons, against 0.64, and 0.87 for holes, against 0.92. Without silica, both were about twice as far off as predicting no change. Against internal photoemission, the conduction edges of insulators other than silica lay 0.5 eV too low on silicon, on average, and 0.5 eV too high on germanium. Barriers for holes were 0.7 eV too high on average, and Al₂O₃'s and HfO₂'s on silicon 0.9 to 2.3 eV too high. Nine of the alloy channels weren't compared, SiGe among them. The channel's gap, which the barrier for electrons subtracts, is unchecked, as are the density, the permittivity and the bonds.", "properties": {}}, "caveats": ["The potential feels no long-range field, and it sets where the ions near the interface end up, and so the interface's dipole. Melting eight pairs again in r²SCAN moved their mean barriers by up to 0.7 eV, and the standard errors leave that out.", "A stack has a gap if r²SCAN gives it over 0.3 eV at its one k-point. The others are averaged in, and the mean is unsound if they are the majority.", "By our own rule, a cell is partly crystallised if its cations' strongest Bragg peak is over half a perfect crystal's. Glassy ones have 0.15 to 0.4 of it, and some lie between.", "The hybrid's gaps of these glasses can miss those of real films by about 2 eV either way. Silica's is 9.9 eV against a measured 8.9 (Afanas'ev and Stesmans, 2000)."], "caution": "Some of these results are doubtful; see the notes after them.", "this_stack": {"electron_barrier_ev": 3.817, "hole_barrier_ev": 2.647, "r2scan_gap_at_one_k_point_ev": 1.001}, "mean_of_all_stacks": {"electron_barrier_ev": 3.756, "hole_barrier_ev": 2.709, "percent_with_a_gap": 90.0}, "partly_crystallised": false, "strongest_bragg_peak_of_the_cations": 0.113, "mean_atom_of_the_channel_faces": {"bonds_to_insulator_anions": 1.875, "bonds_to_insulator_cations": 0.25, "bonds_along_the_face": 0.0, "share_with_under_four_bonds": 0.25}, "largest_force_left_ev_angstrom": 0.105, "quench_ps": 15.0, "structure_from_learned_potential": {"lattice_angstrom": [[12.697, 0.0, 0.0], [0.0, 12.697, 0.0], [0.0, 0.0, 31.966]], "sites_fractional": [["Ga", 0.9709, 0.9791, 0.4764], ["In", 0.2628, 0.2526, 0.5077], ["Ga", 0.9892, 0.4653, 0.5046], ["In", 0.2736, 0.7531, 0.4992], ["Ga", 0.4697, 0.9496, 0.4772], ["In", 0.7686, 0.2529, 0.5164], ["Ga", 0.5141, 0.5164, 0.4935], ["In", 0.7787, 0.7412, 0.5005], ["Sb", 0.1167, 0.3561, 0.4508], ["Sb", 0.3824, 0.1268, 0.4501], ["Sb", 0.1232, 0.8611, 0.4461], ["Sb", 0.3806, 0.6183, 0.4438], ["Sb", 0.6221, 0.3633, 0.455], ["Sb", 0.8653, 0.1376, 0.4457], ["Sb", 0.6276, 0.8505, 0.4447], ["Sb", 0.8946, 0.6066, 0.45], ["Ga", 0.9975, 0.2489, 0.3973], ["In", 0.2476, 0.9991, 0.3978], ["Ga", 0.998, 0.7416, 0.398], ["In", 0.2389, 0.4886, 0.3984], ["Ga", 0.504, 0.2521, 0.3991], ["In", 0.7448, 0.9972, 0.3972], ["Ga", 0.4968, 0.7458, 0.3951], ["In", 0.747, 0.4949, 0.4002], ["Sb", 0.1164, 0.125, 0.3476], ["Sb", 0.3836, 0.375, 0.3476], ["Sb", 0.1164, 0.625, 0.3476], ["Sb", 0.3836, 0.875, 0.3476], ["Sb", 0.6164, 0.125, 0.3476], ["Sb", 0.8836, 0.375, 0.3476], ["Sb", 0.6164, 0.625, 0.3476], ["Sb", 0.8836, 0.875, 0.3476], ["Ga", 0.0, 0.0, 0.2979], ["In", 0.25, 0.25, 0.2979], ["Ga", 0.0, 0.5, 0.2979], ["In", 0.25, 0.75, 0.2979], ["Ga", 0.5, 0.0, 0.2979], ["In", 0.75, 0.25, 0.2979], ["Ga", 0.5, 0.5, 0.2979], ["In", 0.75, 0.75, 0.2979], ["Sb", 0.1164, 0.375, 0.2483], ["Sb", 0.3836, 0.125, 0.2483], ["Sb", 0.1164, 0.875, 0.2483], ["Sb", 0.3836, 0.625, 0.2483], ["Sb", 0.6164, 0.375, 0.2483], ["Sb", 0.8836, 0.125, 0.2483], ["Sb", 0.6164, 0.875, 0.2483], ["Sb", 0.8836, 0.625, 0.2483], ["Ga", 0.0, 0.25, 0.1986], ["In", 0.25, 0.0, 0.1986], ["Ga", 0.0, 0.75, 0.1986], ["In", 0.25, 0.5, 0.1986], ["Ga", 0.5, 0.25, 0.1986], ["In", 0.75, 0.0, 0.1986], ["Ga", 0.5, 0.75, 0.1986], ["In", 0.75, 0.5, 0.1986], ["Sb", 0.1164, 0.125, 0.149], ["Sb", 0.3836, 0.375, 0.149], ["Sb", 0.1164, 0.625, 0.149], ["Sb", 0.3836, 0.875, 0.149], ["Sb", 0.6164, 0.125, 0.149], ["Sb", 0.8836, 0.375, 0.149], ["Sb", 0.6164, 0.625, 0.149], ["Sb", 0.8836, 0.875, 0.149], ["Ga", 0.9915, 0.0096, 0.0986], ["In", 0.2489, 0.2524, 0.0976], ["Ga", 0.9918, 0.5119, 0.0992], ["In", 0.2463, 0.7528, 0.0999], ["Ga", 0.5047, 0.999, 0.1004], ["In", 0.7489, 0.2516, 0.098], ["Ga", 0.4989, 0.5028, 0.1011], ["In", 0.7477, 0.7532, 0.0978], ["Sb", 0.1129, 0.3927, 0.0502], ["Sb", 0.4075, 0.1419, 0.0523], ["Sb", 0.1211, 0.8903, 0.0522], ["Sb", 0.3911, 0.6341, 0.0504], ["Sb", 0.6145, 0.3866, 0.0506], ["Sb", 0.8951, 0.1482, 0.0457], ["Sb", 0.6372, 0.9004, 0.0482], ["Sb", 0.8944, 0.6487, 0.0457], ["Ga", 0.9817, 0.3145, 0.9925], ["In", 0.2963, 0.9864, 0.0128], ["Ga", 0.0339, 0.7757, 0.992], ["In", 0.2314, 0.5379, 0.003], ["Ga", 0.5312, 0.2555, 0.9949], ["In", 0.7502, 0.0693, 0.9883], ["Ga", 0.4787, 0.8014, 0.0145], ["In", 0.7889, 0.4765, 0.0118], ["Be", 0.5263, 0.9898, 0.7867], ["O", 0.8809, 0.8708, 0.5812], ["O", 0.779, 0.8416, 0.9198], ["Be", 0.7595, 0.2462, 0.7268], ["Be", 0.6672, 0.8902, 0.9247], ["Be", 0.0955, 0.56, 0.8695], ["O", 0.9227, 0.7543, 0.8634], ["N", 0.533, 0.7542, 0.8331], ["Be", 0.3008, 0.8685, 0.9457], ["Be", 0.8218, 0.7152, 0.6817], ["O", 0.4413, 0.4265, 0.5982], ["O", 0.6353, 0.1685, 0.8938], ["O", 0.1406, 0.9077, 0.8713], ["O", 0.5534, 0.9672, 0.8369], ["Be", 0.6206, 0.2471, 0.6774], ["N", 0.0621, 0.3153, 0.5946], ["Be", 0.0639, 0.1937, 0.9107], ["Be", 0.5283, 0.6428, 0.8613], ["Be", 0.8644, 0.4111, 0.8408], ["O", 0.3003, 0.8095, 0.8282], ["N", 0.5548, 0.7056, 0.66], ["O", 0.297, 0.1264, 0.7832], ["N", 0.0732, 0.5226, 0.5496], ["Be", 0.8, 0.1352, 0.597], ["Be", 0.3813, 0.3623, 0.937], ["O", 0.0768, 0.6524, 0.8982], ["Be", 0.3226, 0.5699, 0.7934], ["Be", 0.1101, 0.3558, 0.7001], ["N", 0.0705, 0.0663, 0.6112], ["Be", 0.3248, 0.8936, 0.6452], ["O", 0.3949, 0.8675, 0.513], ["O", 0.6204, 0.001, 0.6793], ["Be", 0.6918, 0.9785, 0.6421], ["Be", 0.1836, 0.5549, 0.7244], ["O", 0.1294, 0.1109, 0.832], ["Be", 0.9005, 0.9208, 0.5398], ["Be", 0.3226, 0.4366, 0.5846], ["Be", 0.476, 0.3364, 0.6263], ["O", 0.359, 0.3574, 0.7181], ["N", 0.4474, 0.0498, 0.9206], ["Be", 0.5744, 0.1868, 0.7513], ["Be", 0.9061, 0.9897, 0.7488], ["Be", 0.1542, 0.8542, 0.8225], ["Be", 0.1267, 0.2356, 0.834], ["O", 0.2588, 0.5932, 0.9308], ["O", 0.6982, 0.1926, 0.7646], ["Be", 0.0198, 0.8265, 0.767], ["O", 0.872, 0.0085, 0.9497], ["Be", 0.8486, 0.9192, 0.6236], ["O", 0.7776, 0.893, 0.8384], ["O", 0.4203, 0.9257, 0.6773], ["O", 0.625, 0.5246, 0.701], ["N", 0.399, 0.8793, 0.9778], ["Be", 0.3112, 0.3606, 0.8078], ["Be", 0.3, 0.6526, 0.6003], ["N", 0.3211, 0.4789, 0.8254], ["Be", 0.1818, 0.0705, 0.9373], ["O", 0.9989, 0.3561, 0.6787], ["O", 0.1944, 0.4065, 0.6656], ["Be", 0.9289, 0.0793, 0.9194], ["Be", 0.431, 0.8541, 0.562], ["Be", 0.2424, 0.7401, 0.6808], ["O", 0.3431, 0.7582, 0.7111], ["Be", 0.3883, 0.1598, 0.6334], ["Be", 0.1492, 0.6466, 0.936], ["Be", 0.6257, 0.414, 0.8723], ["Be", 0.5059, 0.0033, 0.6599], ["O", 0.5997, 0.6199, 0.7692], ["Be", 0.7278, 0.4587, 0.632], ["N", 0.8467, 0.2882, 0.8223], ["O", 0.7738, 0.68, 0.6397], ["O", 0.7979, 0.0412, 0.6328], ["Be", 0.272, 0.8798, 0.8696], ["O", 0.073, 0.8672, 0.7265], ["O", 0.8638, 0.8841, 0.4968], ["O", 0.2986, 0.7979, 0.9082], ["Be", 0.7119, 0.6703, 0.7501], ["Be", 0.5029, 0.3657, 0.8105], ["Be", 0.9927, 0.8202, 0.6912], ["O", 0.2012, 0.1604, 0.5587], ["O", 0.7201, 0.7628, 0.7858], ["O", 0.5871, 0.2782, 0.629], ["Be", 0.9915, 0.571, 0.5879], ["Be", 0.3861, 0.0706, 0.7526], ["Be", 0.0157, 0.1818, 0.6063], ["O", 0.3748, 0.4424, 0.9025], ["N", 0.0017, 0.8351, 0.9392], ["O", 0.8672, 0.5576, 0.5814], ["O", 0.4032, 0.662, 0.7878], ["O", 0.4296, 0.5861, 0.7147], ["Be", 0.326, 0.6798, 0.9063], ["O", 0.7393, 0.2058, 0.6823], ["O", 0.6479, 0.0001, 0.9454], ["O", 0.7979, 0.4466, 0.6721], ["N", 0.6942, 0.1796, 0.5734], ["O", 0.1895, 0.6185, 0.6822], ["O", 0.8, 0.5137, 0.8331], ["Be", 0.6593, 0.7445, 0.8282], ["Be", 0.8292, 0.1086, 0.681], ["Be", 0.191, 0.0967, 0.6012], ["O", 0.8593, 0.1686, 0.8963], ["Be", 0.0431, 0.1084, 0.7156], ["Be", 0.7303, 0.068, 0.7719], ["Be", 0.9744, 0.7199, 0.8218], ["Be", 0.5893, 0.7506, 0.7037], ["N", 0.4889, 0.084, 0.6181], ["Be", 0.9054, 0.6473, 0.7386], ["O", 0.9162, 0.3908, 0.888], ["Be", 0.3976, 0.7297, 0.8307], ["N", 0.7553, 0.0844, 0.8266], ["O", 0.3729, 0.6923, 0.6331], ["O", 0.4046, 0.6386, 0.873], ["Be", 0.0011, 0.7505, 0.8994], ["Be", 0.8467, 0.9975, 0.8385], ["N", 0.1833, 0.3324, 0.8108], ["Be", 0.3546, 0.6626, 0.741], ["O", 0.9022, 0.1961, 0.5888], ["O", 0.3845, 0.2782, 0.6496], ["O", 0.251, 0.5381, 0.6025], ["Be", 0.7147, 0.5803, 0.8539], ["Be", 0.4151, 0.0549, 0.8704], ["Be", 0.8318, 0.447, 0.5672], ["Be", 0.4072, 0.1791, 0.8041], ["N", 0.1053, 0.8724, 0.5811], ["Be", 0.5991, 0.5836, 0.66], ["N", 0.2455, 0.3652, 0.5571], ["Be", 0.2568, 0.4685, 0.9171], ["O", 0.9456, 0.445, 0.791], ["O", 0.5307, 0.7968, 0.742], ["Be", 0.3883, 0.1576, 0.9372], ["Be", 0.5394, 0.862, 0.8612], ["O", 0.5522, 0.857, 0.9099], ["Be", 0.5363, 0.5024, 0.5865], ["O", 0.3217, 0.9924, 0.8482], ["Be", 0.8253, 0.3823, 0.9229], ["Be", 0.0084, 0.6392, 0.6541], ["Be", 0.0608, 0.4728, 0.7858], ["Be", 0.4149, 0.2454, 0.7], ["O", 0.9034, 0.8751, 0.7692], ["Be", 0.1761, 0.5253, 0.6474], ["O", 0.0161, 0.6993, 0.6063], ["O", 0.0775, 0.2871, 0.9438], ["Be", 0.5866, 0.6824, 0.5545], ["N", 0.8663, 0.3809, 0.9708], ["O", 0.1934, 0.9485, 0.7912], ["O", 0.142, 0.451, 0.8867], ["O", 0.7049, 0.8676, 0.6246], ["N", 0.5303, 0.7871, 0.5766], ["Be", 0.6868, 0.9871, 0.719], ["Be", 0.7426, 0.5076, 0.7072], ["N", 0.2257, 0.7078, 0.5628], ["N", 0.2872, 0.0874, 0.6315], ["N", 0.1683, 0.0478, 0.7113], ["O", 0.9235, 0.6527, 0.7866], ["Be", 0.6747, 0.9755, 0.8219], ["O", 0.5304, 0.4419, 0.7728], ["Be", 0.5834, 0.528, 0.8012], ["Be", 0.683, 0.7598, 0.654], ["Be", 0.1159, 0.9914, 0.7538], ["Be", 0.044, 0.3961, 0.637], ["N", 0.0636, 0.0696, 0.9165], ["N", 0.5379, 0.2622, 0.7152], ["N", 0.0832, 0.7638, 0.8032], ["Be", 0.161, 0.921, 0.6986], ["Be", 0.2353, 0.0555, 0.8159], ["Be", 0.1963, 0.4454, 0.8367], ["Be", 0.8049, 0.786, 0.8756], ["Be", 0.661, 0.2617, 0.9281], ["Be", 0.5371, 0.5425, 0.734], ["N", 0.9728, 0.8969, 0.6506], ["N", 0.455, 0.2663, 0.9466], ["Be", 0.0757, 0.0228, 0.867], ["Be", 0.8118, 0.8382, 0.7961], ["Be", 0.5829, 0.1555, 0.6005], ["N", 0.3439, 0.9026, 0.5931], ["N", 0.7148, 0.7143, 0.5585], ["Be", 0.8811, 0.8913, 0.9378], ["Be", 0.0965, 0.9227, 0.9225], ["O", 0.7238, 0.6973, 0.8636], ["Be", 0.179, 0.2689, 0.5786], ["Be", 0.0582, 0.9904, 0.5704], ["Be", 0.2034, 0.279, 0.9522], ["Be", 0.9787, 0.826, 0.6047], ["O", 0.4381, 0.1642, 0.8513], ["Be", 0.1085, 0.7477, 0.579], ["O", 0.9557, 0.114, 0.68], ["Be", 0.3893, 0.5122, 0.8649], ["O", 0.1571, 0.2566, 0.7279], ["Be", 0.4759, 0.9325, 0.9373], ["Be", 0.1451, 0.6583, 0.7944], ["Be", 0.319, 0.9138, 0.8005], ["Be", 0.0195, 0.0743, 0.8081], ["O", 0.5682, 0.3263, 0.8472], ["Be", 0.7508, 0.1399, 0.8735], ["Be", 0.2674, 0.0766, 0.6801], ["Be", 0.8847, 0.3733, 0.6919], ["Be", 0.657, 0.838, 0.7519], ["O", 0.984, 0.0093, 0.5334], ["N", 0.5928, 0.5325, 0.8525], ["Be", 0.5376, 0.2195, 0.8663], ["N", 0.9467, 0.6971, 0.6946], ["N", 0.005, 0.0622, 0.7606], ["O", 0.6215, 0.5161, 0.6217], ["O", 0.4952, 0.1132, 0.7747], ["N", 0.6498, 0.9651, 0.7667], ["Be", 0.91, 0.2575, 0.8654], ["Be", 0.376, 0.0208, 0.6044], ["Be", 0.9966, 0.0284, 0.6493], ["O", 0.1228, 0.4514, 0.7424], ["O", 0.7034, 0.3697, 0.9092], ["Be", 0.1077, 0.9019, 0.6315], ["N", 0.715, 0.7669, 0.7084], ["Be", 0.4205, 0.8624, 0.7224], ["O", 0.1108, 0.551, 0.8206], ["Be", 0.4647, 0.3518, 0.7436], ["O", 0.4026, 0.9441, 0.7644], ["O", 0.3496, 0.1368, 0.7105], ["O", 0.1265, 0.6639, 0.9823], ["O", 0.6637, 0.2128, 0.9732], ["O", 0.2107, 0.9541, 0.9495], ["Be", 0.3038, 0.359, 0.6765], ["Be", 0.6555, 0.8104, 0.5837], ["O", 0.7986, 0.574, 0.7429], ["O", 0.9636, 0.0153, 0.8442], ["O", 0.8463, 0.325, 0.7349], ["Be", 0.7882, 0.6508, 0.5922], ["O", 0.0445, 0.2586, 0.8699], ["O", 0.2345, 0.6156, 0.7622], ["N", 0.2052, 0.8538, 0.6603], ["Be", 0.1234, 0.4106, 0.5648], ["Be", 0.9479, 0.2993, 0.5693], ["Be", 0.5736, 0.0767, 0.9213], ["Be", 0.2346, 0.8504, 0.5818], ["Be", 0.8617, 0.5465, 0.7923], ["Be", 0.6864, 0.2898, 0.5984], ["Be", 0.179, 0.5828, 0.5627], ["Be", 0.518, 0.7146, 0.7816], ["O", 0.2616, 0.3853, 0.9571], ["Be", 0.0428, 0.3678, 0.8962], ["N", 0.8911, 0.3714, 0.533], ["O", 0.8024, 0.0362, 0.7255], ["Be", 0.4287, 0.6729, 0.6785], ["Be", 0.2322, 0.1542, 0.7372], ["O", 0.2552, 0.1681, 0.9441], ["O", 0.4114, 0.3004, 0.7924], ["Be", 0.4851, 0.7416, 0.6197], ["O", 0.7534, 0.3863, 0.5946], ["Be", 0.7651, 0.2042, 0.8074], ["Be", 0.1684, 0.3393, 0.7618], ["O", 0.0447, 0.5252, 0.6346], ["Be", 0.886, 0.3411, 0.7794], ["N", 0.5339, 0.5687, 0.5443]]}, "structure_after_r2scan": {"lattice_angstrom": [[12.697, 0.0, 0.0], [0.0, 12.697, 0.0], [0.0, 0.0, 31.966]], "sites_fractional": [["Ga", 0.9681, 0.9717, 0.4752], ["In", 0.2565, 0.2346, 0.5067], ["Ga", 0.9884, 0.4479, 0.5037], ["In", 0.2681, 0.7539, 0.5029], ["Ga", 0.47, 0.9439, 0.4787], ["In", 0.766, 0.241, 0.5152], ["Ga", 0.5097, 0.5116, 0.4909], ["In", 0.7765, 0.7336, 0.5005], ["Sb", 0.1176, 0.3473, 0.4496], ["Sb", 0.3862, 0.1213, 0.4499], ["Sb", 0.1226, 0.857, 0.4463], ["Sb", 0.3769, 0.6226, 0.4447], ["Sb", 0.6202, 0.3578, 0.4551], ["Sb", 0.8666, 0.1319, 0.4449], ["Sb", 0.6259, 0.8448, 0.445], ["Sb", 0.8965, 0.6014, 0.4505], ["Ga", 0.9957, 0.2459, 0.3963], ["In", 0.2465, 0.9972, 0.3985], ["Ga", 0.9965, 0.7387, 0.398], ["In", 0.2392, 0.4886, 0.3993], ["Ga", 0.5041, 0.2508, 0.3985], ["In", 0.7413, 0.9936, 0.3978], ["Ga", 0.4938, 0.7434, 0.3949], ["In", 0.7457, 0.4931, 0.4012], ["Sb", 0.1164, 0.125, 0.3476], ["Sb", 0.3836, 0.375, 0.3476], ["Sb", 0.1164, 0.625, 0.3476], ["Sb", 0.3836, 0.875, 0.3476], ["Sb", 0.6164, 0.125, 0.3476], ["Sb", 0.8836, 0.375, 0.3476], ["Sb", 0.6164, 0.625, 0.3476], ["Sb", 0.8836, 0.875, 0.3476], ["Ga", 0.0, 0.0, 0.2979], ["In", 0.25, 0.25, 0.2979], ["Ga", 0.0, 0.5, 0.2979], ["In", 0.25, 0.75, 0.2979], ["Ga", 0.5, 0.0, 0.2979], ["In", 0.75, 0.25, 0.2979], ["Ga", 0.5, 0.5, 0.2979], ["In", 0.75, 0.75, 0.2979], ["Sb", 0.1164, 0.375, 0.2483], ["Sb", 0.3836, 0.125, 0.2483], ["Sb", 0.1164, 0.875, 0.2483], ["Sb", 0.3836, 0.625, 0.2483], ["Sb", 0.6164, 0.375, 0.2483], ["Sb", 0.8836, 0.125, 0.2483], ["Sb", 0.6164, 0.875, 0.2483], ["Sb", 0.8836, 0.625, 0.2483], ["Ga", 0.0, 0.25, 0.1986], ["In", 0.25, 0.0, 0.1986], ["Ga", 0.0, 0.75, 0.1986], ["In", 0.25, 0.5, 0.1986], ["Ga", 0.5, 0.25, 0.1986], ["In", 0.75, 0.0, 0.1986], ["Ga", 0.5, 0.75, 0.1986], ["In", 0.75, 0.5, 0.1986], ["Sb", 0.1164, 0.125, 0.149], ["Sb", 0.3836, 0.375, 0.149], ["Sb", 0.1164, 0.625, 0.149], ["Sb", 0.3836, 0.875, 0.149], ["Sb", 0.6164, 0.125, 0.149], ["Sb", 0.8836, 0.375, 0.149], ["Sb", 0.6164, 0.625, 0.149], ["Sb", 0.8836, 0.875, 0.149], ["Ga", 0.9936, 0.0084, 0.0978], ["In", 0.2488, 0.2518, 0.0975], ["Ga", 0.9925, 0.5108, 0.0986], ["In", 0.2469, 0.7515, 0.0991], ["Ga", 0.5026, 0.0004, 0.1], ["In", 0.7503, 0.251, 0.0972], ["Ga", 0.4989, 0.5024, 0.1005], ["In", 0.7473, 0.7541, 0.0975], ["Sb", 0.1107, 0.3878, 0.0491], ["Sb", 0.404, 0.1393, 0.0504], ["Sb", 0.1176, 0.8843, 0.0502], ["Sb", 0.3891, 0.6294, 0.0485], ["Sb", 0.6118, 0.3835, 0.0492], ["Sb", 0.8941, 0.1444, 0.0438], ["Sb", 0.6349, 0.9004, 0.0475], ["Sb", 0.892, 0.6463, 0.0448], ["Ga", 0.9786, 0.3092, 0.9914], ["In", 0.2935, 0.9804, 0.0115], ["Ga", 0.0284, 0.7647, 0.9905], ["In", 0.2288, 0.5318, 0.0018], ["Ga", 0.5289, 0.2501, 0.9931], ["In", 0.7463, 0.0599, 0.9873], ["Ga", 0.4774, 0.7979, 0.0139], ["In", 0.7865, 0.4736, 0.0107], ["Be", 0.5237, 0.9784, 0.7855], ["O", 0.8813, 0.8509, 0.5782], ["O", 0.7768, 0.8322, 0.9183], ["Be", 0.7551, 0.2348, 0.7261], ["Be", 0.6649, 0.8814, 0.9233], ["Be", 0.0928, 0.5501, 0.8677], ["O", 0.92, 0.7444, 0.8616], ["N", 0.5289, 0.7444, 0.8315], ["Be", 0.2985, 0.8608, 0.945], ["Be", 0.8193, 0.6999, 0.68], ["O", 0.4414, 0.4114, 0.5954], ["O", 0.6327, 0.1616, 0.8925], ["O", 0.1375, 0.8982, 0.8701], ["O", 0.5515, 0.9563, 0.8355], ["Be", 0.6195, 0.235, 0.676], ["N", 0.0596, 0.2964, 0.5947], ["Be", 0.0606, 0.1846, 0.9097], ["Be", 0.523, 0.6331, 0.8594], ["Be", 0.8591, 0.4009, 0.8404], ["O", 0.296, 0.7998, 0.8276], ["N", 0.551, 0.6942, 0.6575], ["O", 0.2942, 0.116, 0.7817], ["N", 0.0703, 0.5007, 0.5489], ["Be", 0.7981, 0.1183, 0.5949], ["Be", 0.3769, 0.3558, 0.9359], ["O", 0.0747, 0.6432, 0.8962], ["Be", 0.3194, 0.5598, 0.7907], ["Be", 0.1069, 0.3436, 0.6991], ["N", 0.0676, 0.0439, 0.6117], ["Be", 0.3334, 0.8839, 0.6473], ["O", 0.3899, 0.868, 0.5142], ["O", 0.622, 0.9887, 0.6775], ["Be", 0.6923, 0.9642, 0.6405], ["Be", 0.178, 0.544, 0.722], ["O", 0.1262, 0.1003, 0.8305], ["Be", 0.8994, 0.9074, 0.5381], ["Be", 0.3211, 0.4183, 0.5838], ["Be", 0.4772, 0.3258, 0.6254], ["O", 0.3575, 0.3467, 0.7177], ["N", 0.4456, 0.0428, 0.9197], ["Be", 0.572, 0.1751, 0.7503], ["Be", 0.9043, 0.9767, 0.7471], ["Be", 0.1517, 0.8431, 0.8209], ["Be", 0.1234, 0.2246, 0.8328], ["O", 0.2552, 0.585, 0.9298], ["O", 0.6952, 0.1802, 0.7637], ["Be", 0.0195, 0.815, 0.7642], ["O", 0.8703, 0.9986, 0.9495], ["Be", 0.8441, 0.8979, 0.6204], ["O", 0.775, 0.8818, 0.8362], ["O", 0.4222, 0.9186, 0.6787], ["O", 0.6211, 0.5154, 0.6993], ["N", 0.3978, 0.8738, 0.9766], ["Be", 0.3089, 0.3493, 0.8057], ["Be", 0.2974, 0.6332, 0.5973], ["N", 0.3184, 0.4684, 0.8227], ["Be", 0.1798, 0.0624, 0.9359], ["O", 0.995, 0.343, 0.678], ["O", 0.1929, 0.3937, 0.6654], ["Be", 0.9264, 0.0705, 0.9192], ["Be", 0.4278, 0.8471, 0.5624], ["Be", 0.238, 0.7292, 0.6777], ["O", 0.3357, 0.7507, 0.7088], ["Be", 0.3867, 0.1525, 0.6327], ["Be", 0.1453, 0.6379, 0.9345], ["Be", 0.6219, 0.4057, 0.871], ["Be", 0.5067, 0.995, 0.6597], ["O", 0.5945, 0.61, 0.7675], ["Be", 0.7253, 0.4443, 0.631], ["N", 0.8412, 0.2783, 0.8222], ["O", 0.7699, 0.6653, 0.6382], ["O", 0.7974, 0.0254, 0.6301], ["Be", 0.2677, 0.8705, 0.8689], ["O", 0.0741, 0.8522, 0.723], ["O", 0.8586, 0.8782, 0.4946], ["O", 0.2957, 0.7894, 0.9077], ["Be", 0.708, 0.6589, 0.7487], ["Be", 0.499, 0.357, 0.8095], ["Be", 0.9892, 0.8045, 0.6891], ["O", 0.1889, 0.1409, 0.5561], ["O", 0.7164, 0.7515, 0.7841], ["O", 0.5873, 0.2664, 0.6277], ["Be", 0.9911, 0.5556, 0.5866], ["Be", 0.3833, 0.0597, 0.7511], ["Be", 0.0128, 0.1626, 0.6067], ["O", 0.369, 0.434, 0.9008], ["N", 0.9997, 0.8253, 0.9374], ["O", 0.8661, 0.5444, 0.5795], ["O", 0.3974, 0.6543, 0.7856], ["O", 0.4248, 0.5768, 0.7125], ["Be", 0.323, 0.6712, 0.9052], ["O", 0.7382, 0.1941, 0.6811], ["O", 0.6465, 0.9925, 0.9429], ["O", 0.7939, 0.4336, 0.6715], ["N", 0.6919, 0.1659, 0.572], ["O", 0.1836, 0.6079, 0.6792], ["O", 0.7954, 0.5035, 0.8322], ["Be", 0.656, 0.735, 0.8267], ["Be", 0.8266, 0.0979, 0.681], ["Be", 0.1866, 0.0817, 0.5997], ["O", 0.8569, 0.1591, 0.8958], ["Be", 0.0411, 0.0947, 0.7133], ["Be", 0.7271, 0.0564, 0.7712], ["Be", 0.9719, 0.7099, 0.8199], ["Be", 0.5848, 0.7387, 0.7017], ["N", 0.4871, 0.075, 0.6181], ["Be", 0.9034, 0.6329, 0.7373], ["O", 0.9137, 0.3814, 0.8869], ["Be", 0.3929, 0.7203, 0.8292], ["N", 0.7521, 0.0731, 0.8258], ["O", 0.3689, 0.6768, 0.6305], ["O", 0.3985, 0.6293, 0.8708], ["Be", 0.9989, 0.741, 0.8974], ["Be", 0.844, 0.9862, 0.8374], ["N", 0.1805, 0.3213, 0.8096], ["Be", 0.3491, 0.6543, 0.7384], ["O", 0.9016, 0.177, 0.587], ["O", 0.3849, 0.2701, 0.649], ["O", 0.2491, 0.5177, 0.6014], ["Be", 0.7106, 0.5712, 0.8527], ["Be", 0.4109, 0.0471, 0.8698], ["Be", 0.832, 0.4327, 0.5662], ["Be", 0.4052, 0.1684, 0.8028], ["N", 0.1046, 0.8575, 0.5803], ["Be", 0.5982, 0.5727, 0.6576], ["N", 0.2436, 0.3436, 0.5572], ["Be", 0.2522, 0.4602, 0.916], ["O", 0.9416, 0.4337, 0.7901], ["O", 0.5265, 0.7859, 0.7401], ["Be", 0.3857, 0.1508, 0.936], ["Be", 0.5356, 0.8521, 0.8601], ["O", 0.5497, 0.8483, 0.9088], ["Be", 0.5356, 0.4887, 0.5843], ["O", 0.3184, 0.9834, 0.8476], ["Be", 0.8229, 0.3771, 0.9218], ["Be", 0.0087, 0.6235, 0.6526], ["Be", 0.0563, 0.463, 0.7842], ["Be", 0.4141, 0.235, 0.6991], ["O", 0.9013, 0.8619, 0.7665], ["Be", 0.1737, 0.5099, 0.6452], ["O", 0.0192, 0.6833, 0.6045], ["O", 0.0737, 0.2786, 0.9428], ["Be", 0.5824, 0.671, 0.5522], ["N", 0.8662, 0.3803, 0.9694], ["O", 0.1915, 0.9381, 0.7898], ["O", 0.1396, 0.4418, 0.8852], ["O", 0.7043, 0.8532, 0.6225], ["N", 0.5272, 0.7757, 0.5739], ["Be", 0.686, 0.9756, 0.7177], ["Be", 0.7379, 0.4947, 0.7065], ["N", 0.2222, 0.6792, 0.559], ["N", 0.2841, 0.0837, 0.6293], ["N", 0.1679, 0.0355, 0.7091], ["O", 0.9213, 0.6402, 0.7853], ["Be", 0.672, 0.9638, 0.8207], ["O", 0.528, 0.4314, 0.7713], ["Be", 0.58, 0.5183, 0.7996], ["Be", 0.6809, 0.747, 0.6525], ["Be", 0.117, 0.9793, 0.7518], ["Be", 0.0382, 0.3805, 0.6358], ["N", 0.0609, 0.0603, 0.9153], ["N", 0.5375, 0.2512, 0.7139], ["N", 0.0809, 0.7533, 0.801], ["Be", 0.16, 0.91, 0.695], ["Be", 0.2323, 0.0453, 0.8147], ["Be", 0.1937, 0.4352, 0.8347], ["Be", 0.8022, 0.7762, 0.8739], ["Be", 0.6593, 0.2542, 0.9268], ["Be", 0.5326, 0.5334, 0.7321], ["N", 0.9643, 0.8812, 0.649], ["N", 0.4523, 0.2602, 0.9448], ["Be", 0.0721, 0.0128, 0.8657], ["Be", 0.8088, 0.8271, 0.7938], ["Be", 0.5807, 0.1446, 0.5994], ["N", 0.346, 0.8926, 0.5958], ["N", 0.7106, 0.7, 0.5573], ["Be", 0.879, 0.8818, 0.9368], ["Be", 0.0941, 0.9141, 0.9216], ["O", 0.7203, 0.6879, 0.8621], ["Be", 0.175, 0.2487, 0.5783], ["Be", 0.0591, 0.9745, 0.5678], ["Be", 0.1992, 0.2715, 0.9516], ["Be", 0.9805, 0.8079, 0.6025], ["O", 0.4361, 0.1547, 0.8499], ["Be", 0.1147, 0.7327, 0.5769], ["O", 0.9524, 0.1031, 0.678], ["Be", 0.3827, 0.5032, 0.863], ["O", 0.1541, 0.2447, 0.7267], ["Be", 0.4747, 0.9255, 0.9363], ["Be", 0.142, 0.6474, 0.7921], ["Be", 0.316, 0.9036, 0.7998], ["Be", 0.0181, 0.0602, 0.806], ["O", 0.5653, 0.3177, 0.8459], ["Be", 0.7485, 0.131, 0.8725], ["Be", 0.2639, 0.0703, 0.6779], ["Be", 0.881, 0.3608, 0.6916], ["Be", 0.6533, 0.8263, 0.75], ["O", 0.9822, 0.9963, 0.5323], ["N", 0.5884, 0.5239, 0.851], ["Be", 0.5356, 0.2109, 0.8647], ["N", 0.9445, 0.6808, 0.6929], ["N", 0.0048, 0.0479, 0.7583], ["O", 0.6198, 0.5025, 0.6198], ["O", 0.4922, 0.1016, 0.7731], ["N", 0.6474, 0.9535, 0.7653], ["Be", 0.9067, 0.2474, 0.8647], ["Be", 0.3748, 0.0123, 0.6047], ["Be", 0.9817, 0.0131, 0.6478], ["O", 0.1185, 0.4403, 0.7409], ["O", 0.7009, 0.3628, 0.9082], ["Be", 0.0921, 0.9056, 0.6292], ["N", 0.7109, 0.7546, 0.7065], ["Be", 0.4183, 0.852, 0.7224], ["O", 0.1084, 0.54, 0.8188], ["Be", 0.4638, 0.3405, 0.7427], ["O", 0.3997, 0.9327, 0.7639], ["O", 0.3478, 0.1273, 0.7089], ["O", 0.1213, 0.6535, 0.9806], ["O", 0.6609, 0.2047, 0.9719], ["O", 0.2084, 0.9462, 0.948], ["Be", 0.3022, 0.3479, 0.6762], ["Be", 0.652, 0.7967, 0.5821], ["O", 0.7941, 0.562, 0.7419], ["O", 0.9608, 0.0038, 0.8424], ["O", 0.8423, 0.3129, 0.7345], ["Be", 0.7858, 0.6363, 0.5908], ["O", 0.042, 0.2488, 0.8687], ["O", 0.2305, 0.6048, 0.7593], ["N", 0.2045, 0.8467, 0.6545], ["Be", 0.1211, 0.3903, 0.5648], ["Be", 0.9463, 0.281, 0.5684], ["Be", 0.5718, 0.0703, 0.92], ["Be", 0.2272, 0.8554, 0.6003], ["Be", 0.8582, 0.5353, 0.7916], ["Be", 0.6868, 0.276, 0.5974], ["Be", 0.1771, 0.5598, 0.56], ["Be", 0.5135, 0.7046, 0.7799], ["O", 0.2574, 0.3779, 0.9561], ["Be", 0.0401, 0.3587, 0.8947], ["N", 0.8901, 0.3547, 0.5323], ["O", 0.8012, 0.0247, 0.7243], ["Be", 0.4269, 0.6583, 0.675], ["Be", 0.2304, 0.1441, 0.7358], ["O", 0.2519, 0.1612, 0.9427], ["O", 0.4097, 0.2894, 0.7912], ["Be", 0.481, 0.729, 0.6169], ["O", 0.7538, 0.3722, 0.5939], ["Be", 0.7616, 0.1928, 0.8067], ["Be", 0.1643, 0.3275, 0.7607], ["O", 0.0423, 0.5083, 0.6328], ["Be", 0.8811, 0.3303, 0.779], ["N", 0.5316, 0.5567, 0.5425]]}, "definitions": "The barrier for holes is the channel's valence edge less the insulator's, and that for electrons is the insulator's conduction edge less the channel's. By our own rule, the glass's valence edge passes over one filled level for every 20 anions, which in oxides usually puts it 0.2 to 0.7 eV under the highest, and with nitrogen can put it further. Its conduction edge passes over up to as many empty levels that are spread over fewer than ten atoms.", "notes_on_the_results": {"caveats": ["The channel has next to no gap in this calculation, and any that the real one has would lower the barrier for electrons."]}, "run_times": ["r²SCAN and HSE06 on the channel's crystal in our DFT code (8 atoms): 296 s on 16 vCPUs (Intel Xeon).", "melt, quench and vibrations of the glass with PET-MAD, 6 runs (161 atoms): 1,662 to 3,516 s each on 4 vCPUs (AMD EPYC, Intel Xeon).", "r²SCAN relaxation of the glass in our DFT code, 6 runs (161 atoms): 75 to 212 s each on 16 vCPUs (AMD EPYC).", "levels of the glass in our DFT code, once with HSE06 and twice with dielectric-dependent PBE0, 6 runs (161 atoms): 147 to 275 s each on 16 vCPUs (AMD EPYC).", "melt and quench of the insulator on the channel with PET-MAD, 10 runs (340 atoms): 955 to 3,352 s each on 16 vCPUs (AMD EPYC, Intel Xeon).", "r²SCAN relaxation of the stack in our DFT code, 10 runs (340 atoms): 241 to 837 s each on 16 vCPUs (AMD EPYC, Intel Xeon)."]}